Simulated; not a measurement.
{"formula": "EuP5O14", "space_group": "P2_1/c", "property": "relaxed structure and formation energy", "method": {"name": "r²SCAN", "program": "dft", "known_error": "On oxides and halides in our tests, it missed measured formation enthalpies by 0.07 eV per atom and volumes by 1% on average. Its competing phases and elements may have used any of our builds. Put on one zero, their energies agreed within 0.13 meV per atom in nine of ten, but about one magnetic run in fifty ended in another state."}, "notes": ["The hull is built from a list of measured and predicted phases of these elements, in the same method. Most of those were relaxed by a learned potential and then loosely by DFT, which in a few left the potential's cell as it was.", "A label such as P1 counts that element's sites, in the structure's order.", "r²SCAN puts Eu's filled 4f levels too high, which narrows the gap of a compound of divalent Eu or closes it, and its volume can be 5% too small. It also binds trivalent Eu too weakly, by about 0.6 eV for each Eu atom beyond its usual error, in our test against measurement.", "Beside the open 4f shell of trivalent Ce, Eu or Yb, the gap in r²SCAN usually opens at the 4f levels, and was 4 to 8 times too narrow in our tests on five oxides.", "r²SCAN can choose the wrong magnetic order, or give one to a crystal that really has none."], "caution": "Some of these results are doubtful; see the notes after them.", "values": {"formation_energy_eV_per_atom": -2.444, "energy_above_hull_meV_per_atom": 0, "cohesive_energy_eV_per_atom": 5.39, "band_gap_eV": 0.64, "gap_is_direct": true, "least_direct_gap_eV": 0.64, "density_g_per_cm3": 3.46, "volume_Å3_per_atom": 12.73, "magnetic_order": "ferromagnetic", "kind_of_order_is_decided_in_this_method": false, "net_moment_μB_per_formula_unit": 6.0, "dimensions_of_bonding": 3, "is_polar": false, "nearest_neighbours_Å": {"P–O": 1.46, "Eu–O": 2.35}, "neighbours": {"Eu": "8 O at 2.35 to 2.50 Å [EuO₈ square antiprism]", "P1, P2, P3, P4 and P5": "4 O at 1.46 to 1.62 Å", "O1, O2, O4, O6, O7, O9, O13 and O14": "1 P at 1.46 to 1.48 Å and 1 Eu at 2.35 to 2.50 Å", "O3, O5, O8, O10, O11 and O12": "2 P at 1.56 to 1.62 Å (131 to 140° apart)"}, "lowest_mixture_of_other_formulas": [{"formula": "EuP3O9", "space_group": "C222_1", "share_of_atoms": 0.65, "formation_energy_eV_per_atom": -2.577, "structure_is_from": "the Materials Project"}, {"formula": "P2O5", "space_group": "Pnma", "share_of_atoms": 0.35, "formation_energy_eV_per_atom": -2.118, "structure_is_from": "the Materials Project"}], "energy_above_that_mixture_meV_per_atom": -27}, "structure": {"cell": {"a": 8.758, "b": 8.965, "c": 12.974, "beta": 90.61}, "sites": [["Eu", "4e", 0.2214, 0.1894, 0.0016], ["P", "4e", 0.0106, 0.5081, 0.7027], ["P", "4e", 0.1843, 0.7451, 0.4998], ["P", "4e", 0.2518, 0.5468, 0.165], ["P", "4e", 0.276, 0.5518, 0.836], ["P", "4e", 0.4915, 0.0031, 0.8272], ["O", "4e", 0.0304, 0.6865, 0.9926], ["O", "4e", 0.0839, 0.1202, 0.8517], ["O", "4e", 0.0864, 0.5673, 0.2067], ["O", "4e", 0.0884, 0.1156, 0.1495], ["O", "4e", 0.1332, 0.6015, 0.77], ["O", "4e", 0.2084, 0.5823, 0.4983], ["O", "4e", 0.267, 0.0964, 0.3827], ["O", "4e", 0.2736, 0.6936, 0.1014], ["O", "4e", 0.2799, 0.0917, 0.6084], ["O", "4e", 0.2951, 0.6847, 0.9131], ["O", "4e", 0.3596, 0.5792, 0.259], ["O", "4e", 0.4154, 0.5828, 0.7649], ["O", "4e", 0.4161, 0.1155, 0.1241], ["O", "4e", 0.4219, 0.1236, 0.8884]], "relaxed_in": "r²SCAN", "before_relaxation": {"source": "a calculated one from the Materials Project", "space_group": "P2_1/c", "cell": {"a": 8.709, "b": 8.944, "c": 13.015, "beta": 90.91}, "sites": [["Eu", "4e", 0.2217, 0.1911, 0.001], ["P", "4e", 0.009, 0.5058, 0.7031], ["P", "4e", 0.186, 0.7449, 0.5001], ["P", "4e", 0.2541, 0.5471, 0.1647], ["P", "4e", 0.2753, 0.5519, 0.8366], ["P", "4e", 0.4925, 0.0033, 0.8275], ["O", "4e", 0.0314, 0.6839, 0.9943], ["O", "4e", 0.0861, 0.1203, 0.8508], ["O", "4e", 0.0882, 0.5726, 0.2068], ["O", "4e", 0.0887, 0.1186, 0.1503], ["O", "4e", 0.1294, 0.6014, 0.772], ["O", "4e", 0.2094, 0.5805, 0.4992], ["O", "4e", 0.2693, 0.0973, 0.3841], ["O", "4e", 0.2802, 0.6936, 0.1004], ["O", "4e", 0.2814, 0.094, 0.6102], ["O", "4e", 0.297, 0.6875, 0.912], ["O", "4e", 0.3626, 0.5817, 0.2591], ["O", "4e", 0.4132, 0.5841, 0.7632], ["O", "4e", 0.417, 0.1169, 0.1221], ["O", "4e", 0.4227, 0.1256, 0.8881]]}}, "notes_on_the_results": {"notes": ["DFT reaches this structure both by itself and after a learned potential has taken the relaxation's first steps. No distortion of lower symmetry was looked for, except any that an order of spins or orbitals brings, so the crystal may be unstable against one.", "The lowest orders that were compared lie within 1 meV per magnetic atom of each other, so in this method the crystal would order only below about 10 K, if at all, unless other pairs of spins couple more strongly.", "Through its 8 O, Eu shares corners with 8 P. Through their 4 O, P1, P2 and P5 each share corners with 2 Eu and 2 P (P–O–P 131 to 140°). Through their 4 O, P3 and P4 each share corners with 1 Eu and 3 P (P–O–P 131 to 140°).", "The formation energy is relative to distorted bcc Eu (antiferromagnetic in r²SCAN), black P (measured enthalpies usually start from red P or else from white P, which lies higher) and O₂ molecules.", "Learned potentials relaxed some other structures of this formula and put them higher, and DFT didn't calculate them, so one may still be lower. The nearest is in space group P1, and is estimated to lie about 15 meV per atom higher.", "The relaxed crystal is itself among the listed phases, one from the Materials Project, and the Materials Project or the COD lists a sample in its space group.", "Its Eu has a moment of about 6 μB, which marks it as trivalent, or nearly so. The real trivalent ion has no moment in its ground state, since its orbital moment, which is left out here, cancels its spin. r²SCAN also puts its one empty majority-spin 4f level at or just above the Fermi level, which closes any real gap or makes it far too narrow.", "The magnetic order is undecided, since the lowest states are too close to rank with confidence.", "The band gap is direct, at Γ. Both edges of the gap belong to the majority spin."]}, "run_times": {"relaxation_and_ground_state": ["The learned potential PET-OMat, first guess at the structure, which DFT may not use (80 atoms): 19 s on 4 vCPUs (Intel Xeon).", "r²SCAN single point, 28 runs (spin-polarised): from 19 s (80 atoms, 18 k-points, light settings) to 4.0 min (80 atoms, 36 k-points) on 16 vCPUs, summing to 26 min.", "r²SCAN relaxation, 2 runs (80 atoms, spin-polarised): 38 s (12 k-points, 6 steps) and 1.9 min (24 k-points, 11 steps) on 16 vCPUs (AMD EPYC).", "r²SCAN single point with band energies, 2 runs (80 atoms, 36 k-points, spin-polarised): 50 s (bands at 10 k-points) and 3.0 min (bands at 72 k-points) on 16 vCPUs (AMD EPYC).", "Together these used 8.6 vCPU-hours."]}}